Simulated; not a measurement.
{"formula": "PdSe2", "space_group": "Pbca", "property": "the electronic and static permittivities, Born charges and optical vibrations at Γ", "method": {"name": "the dielectric response, starting from the crystal as relaxed in RPBE", "program": "our DFT code", "run_in": "RPBE", "as_run": ["Our DFT code calculated the response to a field and the vibrations at Γ by perturbation theory in RPBE, for the relaxed crystal. The k-mesh may be coarse for the vibrations. It wasn't refined further, since a small error in their forces would change the static permittivity by under 4%."], "by_quantity": ["birefringence: RPBE, of the electrons alone, at long wavelengths; in size", "refractive index: RPBE, of the electrons alone, at long wavelengths"], "in_general": "Perturbation theory gives the electronic permittivity and, except in most magnets, the Born charges. Where it can't take the ground state's functional, another stands in. Harmonic vibrations give the ions' part. Against measurements, r²SCAN's electronic permittivity was typically 5% off (HSE06's 2%), at worst 31% high or 66% low, and the top frequency 3%. Across 120 crystals, r²SCAN's static permittivity was typically 4% off below 20, and 21% above. Our DFT code gives the electrons' response and force constants. A repeat uses VASP. Our own scripts take slopes where runs give only forces or Berry phases, impose symmetry and sum rules, find the modes, and apply Gonze and Lee's formulas.", "caveats": ["In our tests r²SCAN's ε∞ was 7% above measurement in GaAs, but 29% in Cu₂O, whose band edge has d states."]}, "notes": ["Our DFT code calculated the response to a field and the vibrations at Γ by perturbation theory in RPBE, for the relaxed crystal. The k-mesh may be coarse for the vibrations. It wasn't refined further, since a small error in their forces would change the static permittivity by under 4%."], "caution": "Some of these results are doubtful; see the notes after them.", "structure": {"cell": {"a": 5.806, "b": 5.97, "c": 12.608}, "sites": [["Pd", "4a", 0, 0, 0], ["Se", "8c", 0.1107, 0.1196, 0.4412]], "relaxed_in": "RPBE", "starting_structure": "a measured one from the Crystallography Open Database"}, "values": {"electronic_permittivity": 7.88, "static_permittivity": 8.5, "refractive_index": 2.807, "birefringence": 1.822, "lowest_optical_vibration_at_Γ_in_cm⁻¹": 1, "highest_vibration_at_Γ_without_the_longitudinal_shift_in_cm⁻¹": 250, "highest_vibration_at_Γ_with_the_longitudinal_shift_in_cm⁻¹": 250}, "notes_on_the_results": {"notes": ["Electronic permittivity ε∞, with the ions held: 10.30 along a, 11.07 along b and 2.27 along c, with a mean of 7.88. Well below the gap and above the vibrations, the mean gives a refractive index of 2.807, and the birefringence is 1.822. Light that passes straight through the layers has indices of 3.209 and 3.327, which differ by 0.118. In RPBE, whose gaps are usually too narrow, the least direct gap is only 1.41 eV, so the index and the figures that follow from it may be too large. In our tests r²SCAN's ε∞ was 7% above measurement in GaAs, but 29% in Cu₂O, whose band edge has d states.", "Born charges in e, as means over directions: Pd −0.80 (principal values −1.30, −1.04 and −0.05), Se +0.40 (principal values −0.24, +0.05 and +1.38).", "Static permittivity, with the ions free and the cell held: 11.2 along a, 12.0 along b and 2.27 along c, with a mean of 8.48. For a field straight across the layers it is 2.27. Of the 0.60 that the ions add to the mean, 0.22 comes from the vibration at 117 cm⁻¹ (kinetic energy 64% Se and 36% Pd), 0.14 from that at 130 cm⁻¹ (52% Se and 48% Pd) and 0.10 from that at 93 cm⁻¹ (90% Se and 10% Pd). The polar vibrations' mean frequency, weighted by what each adds and taken over inverse squares, is 122 cm⁻¹. That leaves out those under 93 cm⁻¹, which together add only 0.01.", "Optical vibrations at Γ, without the longitudinal shift, run from 1 to 250 cm⁻¹, and number 33. The lowest one's kinetic energy is 60% Se and 40% Pd, and the highest one's 100% Se. With the field that a long polar wave brings, the polar vibrations reach 238 cm⁻¹ at most, so the highest frequency is still the 250 of one that isn't polar.", "The lowest frequency is too near zero to tell whether the crystal would distort, since for such a vibration a real one under 20 cm⁻¹ can't be told from an imaginary one."], "on_the_method": {"caveats": ["In RPBE, whose gaps are usually too narrow, the least direct gap is only 1.41 eV, so the index and the figures that follow from it may be too large.", "The lowest frequency is too near zero to tell whether the crystal would distort, since for such a vibration a real one under 20 cm⁻¹ can't be told from an imaginary one.", "Its layers, chains or molecules are all but unbound in this functional, so its volume probably depends on where the relaxation stopped."]}}, "run_times": {"this_calculation": ["Our DFT code, RPBE DFPT Γ-point phonons, permittivity and Born charges with their ground state (12 atoms, 60 k-points, further k-points of its own for the field's response): 2.5 min on 16 vCPUs (AMD EPYC)."]}}